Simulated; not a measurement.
{"formula": "TiNiRuZn", "space_group": "Pmmm", "property": "orbital make-up of the electronic states", "method": {"name": "r²SCAN, with Löwdin's projections of the states", "program": "our DFT code", "known_error": "In our tests on 61 crystals, our DFT code and VASP agreed within 0.05 eV on a centre and 1 point on a share nine times in ten, but another choice of orbitals often changes a share by 10 to 60% of itself, and typically moves a centre by 0.1 eV, or by 0.3 for an early metal's d and 0.7 for a metal's p."}, "notes": ["Our DFT code projects the states on free atoms' orbitals, made orthogonal by Löwdin's method, and our own script averages over energy, so counts and shares are approximate.", "A shell's centre is the mean energy of the middle 80% of its filled states, over all its element's atoms, and its marks are the means around their 10% and 90% points. Its count includes its share of the bonds, so a formally empty shell has one too.", "In our tests against measurement (in arXiv:1505.05245 and arXiv:2007.11150), r²SCAN put the d states of Zn and Cd 1.6 to 3.2 eV too high.", "Energies are from the Fermi level, and states are counted down to −12 eV, or −17 for Ti 3d and Zn 3d. A shell may have gaps between its marks, so its centre is a mean and needn't be a level. Weight in a distant band can pull a mark far out, and the centre too.", "Densities of states are of both spins, and are converged to about 5%, except beside narrow peaks and in dips. Those at the Fermi level are averaged over about 0.1 eV, so beside a steep edge they take in its tail.", "The rest of the states lies in shells that aren't named, such as most elements' outer s, or in no orbital, as between the atoms. Most metals' empty p shells aren't projected on, so their neighbours' counts and shares take in part of that weight."], "values": {"filled_shells": {"Ti 3d": {"electrons_per_atom": 2.9, "centre_eV": -2.75, "lower_mark_eV": -5.0, "upper_mark_eV": -0.8}, "Ni 3d": {"electrons_per_atom": 8.9, "centre_eV": -2.16, "lower_mark_eV": -3.6, "upper_mark_eV": -1.1}, "Ru 4d": {"electrons_per_atom": 7.6, "centre_eV": -2.75, "lower_mark_eV": -4.9, "upper_mark_eV": -1.0}, "Zn 3d": {"electrons_per_atom": 9.9, "centre_eV": -7.35, "lower_mark_eV": -7.5, "upper_mark_eV": -6.8}}, "states_at_the_fermi_level_per_eV_per_atom": 0.19, "mean_states_per_eV_per_atom_in_ranges_from_the_fermi_level": {"−1.5 to 0 eV": 0.83, "−0.3 to 0 eV": 0.2, "0 to 0.3 eV": 0.24, "0 to 1.5 eV": 0.73}, "shares_at_the_fermi_level_percent": {"Ti 3d": 36, "Ni 3d": 18, "Ru 4d": 15, "Zn 3d": 1, "the rest": 30}, "states_at_the_fermi_level_per_eV_per_atom_of_its_element": {"Ti 3d": 0.28, "Ni 3d": 0.14, "Ru 4d": 0.12, "Zn 3d": 0.009}}, "structure": {"cell": {"a": 3.205, "b": 3.924, "c": 4.135}, "sites": [["Ti", "1a", 0, 0, 0], ["Ni", "1d", 0.5, 0, 0.5], ["Ru", "1f", 0.5, 0.5, 0], ["Zn", "1g", 0, 0.5, 0.5]], "relaxed_in": "r²SCAN", "starting_structure": "a calculated one from the Alexandria database"}, "ground_state": {"method": "r²SCAN", "program": "our DFT code", "energy_above_hull_meV_per_atom": 78, "magnetic_order": "none"}, "notes_on_the_results": {"notes": ["Within 1.5 eV of the Fermi level the density of states, per eV and atom and averaged over about 0.1 eV, is highest (1.67) at −1.20 eV. Within 1.5 eV of the Fermi level it is lowest (0.18) at −0.05 eV."]}, "run_times": {"this_property": ["Our DFT code, r²SCAN single point with density of states (4 atoms, 891 k-points, 5,440-point k-mesh for the density of states): 24 s on 4 vCPUs (AMD EPYC)."]}}